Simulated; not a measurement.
{"formula": "Pd4Cu", "space_group": "I4/mmm", "property": "magnetic ground state among collinear orders", "method": {"name": "r²SCAN", "program": "dft", "known_error": "On metals with no moment on V to Ni or in an f shell in our tests, it told rightly whether a magnet has a net moment or is an antiferromagnet in 4 of 7, gave moments to 7 of 18 that have no magnetic order, and made weak magnets' moments several times too large. Its competing phases and elements may have used one too. Put on one zero, their energies agreed within 0.13 meV per atom in nine of ten, but about one magnetic run in fifty ended in another state."}, "notes": ["The moments are spins alone, and a site's is that within a sphere whose radius is about 0.4 of its atom's shortest bond.", "A label such as Pd1 counts that element's sites, in the structure's order."], "caution": "Some of these results are doubtful; see the notes after them.", "values": {"magnetic_order": "ferromagnetic", "kind_of_order_is_decided_in_this_method": false, "net_moment_μB_per_formula_unit": 1.07, "magnetisation_T": 0.18, "site_moments_μB": {"Pd1": 0.35, "Pd2": 0.19, "Cu": 0.05}, "spin_polarisation_at_fermi_level_percent": -63, "list_of_orders": [{"order": "parallel spins", "energy_meV_per_magnetic_atom": 0}, {"order": "spins opposed in all of the Pd2–Pd2 pairs at 3.47 Å", "energy_meV_per_magnetic_atom": 0.8}, {"order": "no moments", "energy_meV_per_magnetic_atom": 3.9}]}, "structure": {"cell": {"a": 2.758, "c": 18.775}, "sites": [["Pd", "4e", 0, 0, 0.1978], ["Pd", "4e", 0, 0, 0.4077], ["Cu", "2a", 0, 0, 0]], "relaxed_in": "r²SCAN", "starting_structure": "a calculated one from the Alexandria database"}, "ground_state": {"method": "r²SCAN", "program": "dft", "energy_above_hull_meV_per_atom": 4}, "notes_on_the_results": {"notes": ["By their coarse meshes of k-points, the list's energies can be several meV off.", "The polarisation is averaged over about 0.1 eV, and is negative since it favours the minority spin.", "The magnetic order is undecided, since the lowest states are too close to rank with confidence. One of them has opposed spins and no net moment, and the values are for another. DFT often gives a metal weak moments that the real one lacks, so this one's may not be real.", "This is the lowest state found from 19 collinear starts. The list's distances and energies, per Pd, are from rougher runs with fewer k-points, on the structure relaxed from parallel spins. With the full k-points, and relaxed only where that promised a gain, the best other state lies 0.5 meV per Pd higher."]}}